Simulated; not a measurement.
{"material": "I4/mmm Hf₃Te₂(001) on Pm-3m LaCd(100)", "family": "joints between two conductors", "design": {"substrate": "LaCd", "film": "Hf3Te2", "fit": 1}, "method": "One abrupt interface between two stoichiometric slabs in vacuum, at 0 K, with the film strained to the substrate. Indices are on the axes of each space group's standard setting. Each crystal was relaxed beforehand in r²SCAN+rVV10 in VASP. The learned potential PET-MAD ranked its faces and endings, and with D3 chose the arrangement, and but for magnetic metals and some other magnets set the film's thinning and inner displacements and each slab's far face, which DFT holds as they are. r²SCAN+rVV10 in our DFT code (PAW, 480 eV, dipole correction) relaxed up to 6 Å on each side of the interface, and the same atoms of each slab alone, for up to three pairs of endings. The values are those of the pair with the highest work of separation less the cost of its two cuts, which is the potential's less what the bare slabs gain in DFT.", "check_against_measurements": {"summary": "The works were compared with published values for 30 pairs. The 6 pairs of solid elements, whose values rest on estimated surface energies, were 0.27 J/m² off (root mean square), but the 24 of a metal on a carbide, nitride or boride, mostly measured as liquid drops and then raised by 28% (the median by which the solid metals' calculated surface energies exceed their liquids' measured surface tensions), were 1.3 J/m² too high on average, and their differences hardly beat predicting none (1.15 against 1.26 J/m²). The work functions of 41 faces, nearly all of elements, were 0.31 eV off, and 0.11 eV too low on average. Works between other compounds, and the distance, are unchecked. About a fifth of the library was added after this comparison: most of its magnets, ordered alloys and semimetals, every crystal of over 24 atoms, and those with Pr, Nd or a noble gas.", "properties": {"work of separation": {"bar": "missed, with an error in a change of 1.18 J/m², against a bar of 0.45 and 1.44 for predicting no change", "least_change_taken_as_resolved": "1.45 J/m²"}, "contact potential": {"bar": "missed, with an error in a change of 0.41 eV, against a bar of 0.30 and 0.82 for predicting no change", "least_change_taken_as_resolved": "0.45 eV"}}}, "warnings": ["Nothing tests how far the two crystals would react in time, or whether this interface could be grown. Other faces, endings or oxygen contents can give very different values."], "substrate": {"formula": "LaCd", "space_group": "Pm-3m", "lattice_lengths_A": [3.905, 3.905, 3.905], "face": "(100)", "cells_in_the_ending": 1, "outer_planes_before_relaxing": "La, Cd at 2.0 Å", "on_the_relaxed_bare_face": "each element's outermost atom lies at a depth of 0.0 Å for La and 1.7 Å for Cd", "bare_work_function_eV": 2.86}, "film": {"formula": "Hf3Te2", "space_group": "I4/mmm", "lattice_lengths_A": [3.68, 3.68, 18.276], "face": "(001)", "cells_in_the_ending": 1, "outer_planes_before_relaxing": "Te, Hf at 1.3 Å", "on_the_relaxed_bare_face": "each element's outermost atom lies at a depth of 0.0 Å for Te and 1.3 Å for Hf", "note": "The lattice lengths are the unstrained crystal's, and the bare levels the strained film's.", "bare_work_function_eV": 4.05}, "fit": "9 cells of Hf₃Te₂(001) on 8 of LaCd(100), with [100] along [011], in 122.0 Å² and 138 atoms; the film is strained by +0.1% and +0.1% in the plane and +0.1% along its normal", "values": {"work_of_separation_J_per_m2": 1.46, "shortest_distance_across_A": 3.12, "contact_potential_eV": 1.2}, "standard_errors": {}, "definitions": {"work_of_separation_J_per_m2": "The energy to part the interface into two relaxed slabs, with the film still strained.", "shortest_distance_across_A": "The shortest distance between an atom of the substrate and one of the film.", "contact_potential_eV": "The film's work function less the substrate's, on the bare faces that join."}, "search": ["the learned potential PET-MAD, with D3's dispersion, relaxed 32 placings of 2 pairs of endings, and has a work of separation of 1.41 J/m² for this one", "LaCd ends, before relaxing and in one cell of its face, in La, Cd at 2.0 Å", "Hf₃Te₂ ends, before relaxing and in one cell of its face, in Te, Hf at 1.3 Å"], "other_endings": ["in the same DFT with LaCd ending in Cd, La at 2.0 Å, which ranks 0.85 J/m² behind: contact potential +0.13 eV and work of separation 0.59 J/m², with a bare work function of 3.93 eV for LaCd and Te–Cd nearest across (its joined cell's furthest atom, of La, moved 0.95 Å; less sure, for a slab that may have changed form)"], "bonding": "shortest distance across 3.12 Å (Te–La, the film's atom first); contacts within 1.17 times their covalent radii and 0.7 Å of both atoms' shortest: Te–La 19.7 per nm² at 3.12–3.68 Å, Hf–La 3.3 per nm² at 3.70–3.72 Å", "structure": {"cell_A": [[7.811, 7.811, 0.0], [-7.811, 7.811, 0.0], [0.0, 0.0, 40.32]], "symbols": "Cd La Cd La Cd La Cd La Cd La Cd La Cd La Cd La Cd La Cd La Cd La Cd La Cd La Cd La Cd La Cd La Cd La Cd La Cd La Cd La Cd La Cd La Cd La Cd La Te Hf Hf Hf Te Te Hf Hf Hf Te Te Hf Hf Hf Te Te Hf Hf Hf Te Te Hf Hf Hf Te Te Hf Hf Hf Te Te Hf Hf Hf Te Te Hf Hf Hf Te Te Hf Hf Hf Te Te Hf Hf Hf Te Te Hf Hf Hf Te Te Hf Hf Hf Te Te Hf Hf Hf Te Te Hf Hf Hf Te Te Hf Hf Hf Te Te Hf Hf Hf Te Te Hf Hf Hf Te Te Hf Hf Hf Te", "substrate_atoms": 48, "positions_from_the_learned_potential_A": [[-1.95, 5.85, 6.54], [3.91, 11.71, 8.36], [-1.95, 5.86, 10.32], [-3.92, 4.02, 12.33], [-2.12, 5.93, 14.35], [4.09, 11.39, 16.31], [-1.95, 9.75, 6.54], [-3.9, 7.8, 8.36], [-1.95, 9.76, 10.32], [-3.98, 7.78, 12.32], [-1.97, 9.69, 14.23], [-3.66, 8.03, 16.44], [-5.85, 9.75, 6.54], [0.0, 15.61, 8.36], [-5.85, 9.76, 10.32], [-7.69, 7.79, 12.33], [-5.83, 9.58, 14.41], [7.46, 8.0, 16.4], [1.96, 5.85, 6.54], [0.0, 3.9, 8.36], [1.96, 5.86, 10.32], [-0.1, 3.8, 12.22], [1.93, 5.81, 13.56], [0.22, 4.18, 15.83], [1.96, 9.75, 6.54], [0.0, 7.8, 8.36], [1.96, 9.76, 10.32], [-0.09, 7.86, 12.22], [1.99, 9.92, 14.2], [0.37, 7.59, 15.87], [1.96, 13.66, 6.54], [0.0, 11.71, 8.36], [-5.85, 5.86, 10.32], [0.03, 11.77, 12.31], [-5.84, 5.9, 14.62], [-0.17, 11.51, 16.21], [-1.95, 13.66, 6.54], [-3.9, 11.71, 8.36], [-1.95, 13.67, 10.32], [-3.83, 11.61, 12.24], [-1.77, 13.74, 14.24], [3.75, 4.24, 15.85], [5.86, 9.75, 6.54], [3.91, 7.8, 8.36], [-1.95, 1.95, 10.32], [3.98, 7.88, 12.2], [5.85, 9.71, 14.2], [3.52, 7.43, 15.84], [4.48, 10.9, 33.78], [1.87, 10.9, 32.46], [4.48, 10.9, 30.78], [1.87, 10.9, 29.08], [4.48, 10.9, 27.77], [1.87, 10.9, 24.67], [4.48, 10.9, 23.35], [1.87, 10.87, 21.66], [4.46, 10.92, 20.09], [-0.81, 3.01, 18.6], [-0.73, 5.69, 33.78], [-3.33, 5.69, 32.46], [-0.73, 5.69, 30.78], [-3.33, 5.69, 29.08], [-0.73, 5.69, 27.77], [-3.34, 5.69, 24.67], [-0.73, 5.69, 23.35], [-3.31, 5.68, 21.68], [-0.7, 5.69, 19.94], [1.89, 5.71, 18.4], [1.87, 8.29, 33.78], [-0.73, 8.29, 32.46], [1.87, 8.29, 30.78], [-0.73, 8.3, 29.08], [1.87, 8.29, 27.77], [-0.73, 8.29, 24.67], [1.87, 8.3, 23.35], [-0.69, 8.26, 21.65], [1.87, 8.26, 19.95], [4.56, 8.37, 18.66], [7.08, 8.29, 33.78], [4.48, 8.29, 32.46], [7.08, 8.29, 30.78], [4.48, 8.3, 29.08], [7.08, 8.29, 27.77], [4.47, 8.29, 24.67], [7.08, 8.3, 23.35], [4.44, 8.27, 21.64], [7.1, 8.28, 20.11], [-5.94, 8.28, 18.7], [1.87, 3.09, 33.78], [-0.73, 3.09, 32.46], [1.87, 3.09, 30.78], [-0.73, 3.09, 29.08], [1.87, 3.09, 27.77], [-0.73, 3.09, 24.67], [1.87, 3.09, 23.35], [-0.7, 3.13, 21.63], [1.87, 3.12, 19.94], [-3.27, 10.81, 18.64], [4.48, 5.69, 33.78], [1.87, 5.69, 32.46], [4.48, 5.69, 30.78], [1.87, 5.69, 29.08], [4.48, 5.69, 27.77], [1.87, 5.69, 24.67], [4.48, 5.69, 23.35], [1.87, 5.68, 21.58], [4.44, 5.69, 19.95], [-0.76, 13.51, 18.67], [1.87, 13.5, 33.78], [-0.73, 13.5, 32.46], [1.87, 13.5, 30.78], [-0.73, 13.5, 29.08], [1.87, 13.5, 27.77], [-0.73, 13.5, 24.67], [1.87, 13.5, 23.35], [-0.75, 13.5, 21.67], [1.86, 13.48, 20.07], [-3.33, 5.7, 18.69], [-3.33, 8.29, 33.78], [-5.94, 8.29, 32.46], [-3.33, 8.29, 30.78], [-5.94, 8.3, 29.08], [-3.33, 8.29, 27.77], [-5.94, 8.29, 24.67], [-3.33, 8.3, 23.35], [-5.95, 8.31, 21.68], [-3.36, 8.28, 20.13], [-0.83, 8.36, 18.66], [-0.73, 10.9, 33.78], [-3.33, 10.9, 32.46], [-0.73, 10.9, 30.78], [-3.33, 10.9, 29.08], [-0.73, 10.9, 27.77], [-3.34, 10.9, 24.67], [-0.73, 10.9, 23.35], [-3.37, 10.94, 21.64], [-0.71, 10.92, 20.08], [1.88, 10.86, 18.65]], "relaxed_positions_A": [[-1.95, 5.85, 6.54], [3.91, 11.71, 8.36], [-1.95, 5.86, 10.32], [-3.96, 3.95, 12.33], [-2.11, 5.84, 14.3], [4.18, 11.38, 16.41], [-1.95, 9.75, 6.54], [-3.9, 7.8, 8.36], [-1.95, 9.76, 10.32], [-3.96, 7.74, 12.33], [-1.96, 9.73, 14.13], [-3.62, 8.07, 16.42], [-5.85, 9.75, 6.54], [0.0, 15.61, 8.36], [-5.85, 9.76, 10.32], [-7.76, 7.75, 12.33], [-5.86, 9.58, 14.31], [7.49, 8.06, 16.41], [1.96, 5.85, 6.54], [0.0, 3.9, 8.36], [1.96, 5.86, 10.32], [-0.07, 3.82, 12.2], [1.95, 5.84, 13.57], [0.27, 4.15, 15.85], [1.96, 9.75, 6.54], [0.0, 7.8, 8.36], [1.96, 9.76, 10.32], [-0.07, 7.87, 12.19], [1.95, 9.88, 14.28], [0.28, 7.51, 15.84], [1.96, 13.66, 6.54], [0.0, 11.71, 8.36], [-5.85, 5.86, 10.32], [0.06, 11.76, 12.34], [-5.86, 5.85, 14.58], [-0.31, 11.38, 16.4], [-1.95, 13.66, 6.54], [-3.9, 11.71, 8.36], [-1.95, 13.67, 10.32], [-3.84, 11.63, 12.19], [-1.82, 13.65, 14.29], [3.62, 4.16, 15.85], [5.86, 9.75, 6.54], [3.91, 7.8, 8.36], [-1.95, 1.95, 10.32], [3.97, 7.86, 12.19], [5.85, 9.74, 14.13], [3.6, 7.49, 15.84], [4.53, 10.99, 33.81], [1.92, 10.99, 32.49], [4.53, 10.99, 30.81], [1.92, 10.99, 29.11], [4.52, 10.99, 27.79], [1.92, 10.99, 24.7], [4.52, 10.99, 23.38], [1.92, 10.97, 21.7], [4.51, 11.01, 20.09], [-0.77, 3.1, 18.61], [-0.68, 5.78, 33.81], [-3.29, 5.78, 32.49], [-0.68, 5.78, 30.81], [-3.28, 5.79, 29.11], [-0.68, 5.78, 27.79], [-3.29, 5.78, 24.7], [-0.68, 5.79, 23.38], [-3.26, 5.79, 21.7], [-0.67, 5.79, 19.87], [1.92, 5.79, 18.39], [1.92, 8.39, 33.81], [-0.68, 8.39, 32.49], [1.92, 8.39, 30.81], [-0.68, 8.39, 29.11], [1.92, 8.39, 27.79], [-0.68, 8.39, 24.7], [1.92, 8.39, 23.38], [-0.64, 8.35, 21.65], [1.92, 8.38, 19.88], [4.62, 8.48, 18.62], [7.13, 8.39, 33.81], [4.53, 8.39, 32.49], [7.13, 8.39, 30.81], [4.53, 8.39, 29.11], [7.13, 8.39, 27.79], [4.52, 8.39, 24.7], [7.13, 8.39, 23.38], [4.48, 8.35, 21.65], [7.15, 8.38, 20.09], [-5.88, 8.36, 18.7], [1.92, 3.18, 33.81], [-0.68, 3.18, 32.49], [1.92, 3.18, 30.81], [-0.68, 3.18, 29.11], [1.92, 3.18, 27.79], [-0.68, 3.18, 24.7], [1.92, 3.18, 23.38], [-0.64, 3.23, 21.65], [1.92, 3.2, 19.87], [-3.2, 10.91, 18.62], [4.53, 5.78, 33.81], [1.92, 5.78, 32.49], [4.53, 5.78, 30.81], [1.92, 5.79, 29.11], [4.52, 5.78, 27.79], [1.92, 5.78, 24.7], [4.52, 5.79, 23.38], [1.92, 5.79, 21.6], [4.51, 5.79, 19.87], [-0.65, 13.61, 18.7], [1.92, 13.59, 33.81], [-0.68, 13.59, 32.49], [1.92, 13.59, 30.81], [-0.68, 13.6, 29.11], [1.92, 13.6, 27.79], [-0.68, 13.59, 24.7], [1.92, 13.6, 23.38], [-0.71, 13.6, 21.7], [1.92, 13.6, 20.09], [-3.31, 5.8, 18.7], [-3.28, 8.39, 33.81], [-5.89, 8.39, 32.49], [-3.28, 8.39, 30.81], [-5.89, 8.39, 29.11], [-3.29, 8.39, 27.79], [-5.89, 8.39, 24.7], [-3.29, 8.39, 23.38], [-5.89, 8.41, 21.7], [-3.3, 8.38, 20.09], [-0.77, 8.48, 18.62], [-0.68, 10.99, 33.81], [-3.29, 10.99, 32.49], [-0.68, 10.99, 30.81], [-3.28, 10.99, 29.11], [-0.68, 10.99, 27.79], [-3.29, 10.99, 24.7], [-0.68, 10.99, 23.38], [-3.33, 11.04, 21.65], [-0.67, 11.01, 20.09], [1.93, 11.02, 18.7]], "largest_force_eV_per_A": 0.023}, "run_times": ["structure search with the learned potential PET-MAD and D3 (138 atoms): 145 s on 16 vCPUs (AMD EPYC).", "r²SCAN+rVV10 relaxation of a slab in our DFT code, 2 runs (90 to 138 atoms): 195 to 1,413 s each on 16 vCPUs (Intel Xeon).", "r²SCAN+rVV10 single point of a slab in our DFT code (138 atoms): 736 s on 60 vCPUs (Intel Xeon).", "r²SCAN+rVV10 relaxation of a slab in our DFT code, 3 runs (48 to 138 atoms): 207 to 3,620 s each on 16 vCPUs (AMD EPYC, Intel Xeon).", "r²SCAN+rVV10 single point of a slab in our DFT code, 2 runs (48 atoms): 701 to 860 s each on 16 vCPUs (Intel Xeon).", "r²SCAN+rVV10 single point of a slab in our DFT code (90 atoms): 109 s on 16 vCPUs (AMD EPYC).", "r²SCAN+rVV10 single point of a slab in our DFT code (138 atoms): 3,137 s on 60 vCPUs (Intel Xeon)."]}